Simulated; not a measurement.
{"formula": "Ag4Ga5Al", "space_group": "P2/m", "property": "Bader charges", "method": {"name": "r²SCAN, with Bader's analysis of the density", "program": "our DFT code", "known_error": "In our tests on over 100 crystals, our DFT code's and VASP's mean charges of an element differed by 0.01 e in the median, and by about 0.3 e at most, in perchlorates, where our DFT code's match a calculation with all the electrons."}, "notes": ["Sites are numbered by element in the order of the structure's list, and are given only where an element's atoms differ by 0.05 e or more.", "A Bader charge is not an oxidation state: in a salt it's usually smaller, and in an alloy it also counts how the atoms share the space.", "Our own script averages the atoms' charges, and gives any maximum of the density on a bond between two like atoms of a non-metal or metalloid to those atoms.", "Electrons between the atoms, as in an electride, count as an atom's unless the density has a maximum there."], "caution": "The crystal's structure or ground state is in some doubt; see the notes after the results.", "values": {"mean_charges_e": {"Ag": -0.15, "Ga": -0.01, "Al": 0.64}, "charges_of_unlike_sites_e": {"Ga1": 0.13, "Ga2": 0.17, "Ga3": -0.25}, "mean_basin_volumes_Å3": {"Ag": 18.2, "Ga": 17.1, "Al": 13.5}}, "structure": {"cell": {"a": 2.943, "b": 2.817, "c": 20.723, "beta": 89.97}, "sites": [["Ag", "2m", -0.0003, 0, 0.6926], ["Ag", "2m", 0.4939, 0, 0.9013], ["Ga", "1b", 0, 0.5, 0], ["Ga", "2n", 0.0076, 0.5, 0.195], ["Ga", "2n", 0.5002, 0.5, 0.4048], ["Al", "1c", 0, 0, 0.5]], "relaxed_in": "r²SCAN", "starting_structure": "a calculated one from the Alexandria database"}, "ground_state": {"method": "r²SCAN", "program": "our DFT code", "energy_above_hull_meV_per_atom": 99, "magnetic_order": "none"}, "notes_on_the_results": {"notes": ["The remaining notes are on the crystal's structure and ground state.", "The crystal's relaxation moved far from the starting structure.", "The crystal's structure is within 0.1 Å of space group Pmmm."]}, "run_times": {"this_property": ["Our DFT code, r²SCAN single point with Bader charges (10 atoms, 572 k-points): 12 s on 16 vCPUs (AMD EPYC)."]}}